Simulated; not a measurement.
{"formula": "CaMgCdCl6", "space_group": "P-31c", "property": "band gap", "method": {"name": "HSE06, without phonons or spin–orbit coupling, but for the values that name the coupling", "program": "dft"}, "values": {"band_gap_eV": 5.82, "gap_type": "direct", "valence_top_at": "Γ", "conduction_bottom_at": "Γ", "least_direct_gap_eV": 5.82, "band_gap_with_spin_orbit_eV": 5.81}, "structure": {"cell": {"a": 6.501, "c": 11.916}, "sites": [["Ca", "2b", 0, 0, 0], ["Mg", "2c", "1/3", "2/3", 0.25], ["Cd", "2d", "2/3", "1/3", 0.25], ["Cl", "12i", 0.0143, 0.3564, 0.1293]], "relaxed_in": "r²SCAN+rVV10", "starting_structure": "a calculated one from the Alexandria database"}, "ground_state": {"method": "r²SCAN+rVV10", "program": "dft", "energy_above_hull_meV_per_atom": 12, "band_gap_eV": 5.03, "magnetic_order": "none"}, "notes_on_the_results": {"notes": ["The gap with spin–orbit coupling is HSE06's, less the 0.01 eV that the coupling takes from the gap in r²SCAN on this structure."], "on_the_method": {"known_error": "In our tests on ten ionic halides to which it gave 4 to 6 eV, HSE06 was 1.1 to 2.6 eV narrower than the measured band gap."}}, "run_times": {"this_property": ["HSE06 single point with band energies (18 atoms, 18 k-points, bands at 4 k-points): 55 s on 16 vCPUs (Intel Xeon).", "r²SCAN single point, 2 runs (18 atoms): 18 s (32 k-points) and 33 s (144 k-points) on 4 vCPUs (Intel Xeon).", "r²SCAN single point with band energies (18 atoms, 32 k-points, bands at 30 k-points): 19 s on 16 vCPUs (Intel Xeon).", "r²SCAN single point with band energies (18 atoms, 32 k-points, bands at 11 k-points): 27 s on 4 vCPUs (Intel Xeon).", "r²SCAN+SOC single point with band energies (18 atoms, 32 k-points, with a search for the band edges over many further k-points): 18 s on 16 vCPUs (Intel Xeon).", "Together these used 30 vCPU-minutes.", "Of these, the runs added for a study of the band edges with spin–orbit coupling (methods run: r²SCAN, r²SCAN+SOC) used 15 vCPU-minutes.", "A calculation may also rest on runs that weren't added for it."]}}